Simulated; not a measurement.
{"defect": "a dangling bond on Si, backed by three O", "passivant": "SH", "place": "4.6 Å into the amorphous SiO₂ from interface 1, the Si face, (0001), of 4H-SiC under SiO₂", "stack": "SiO₂ on the polar faces of 4H-SiC", "series": ["one dangling bond's passivants (at H189, a dangling bond on Si, backed by three O) in a stack of SiO₂ on the polar faces of 4H-SiC, by the passivant", "SH on the dangling bonds in a stack of SiO₂ on the polar faces of 4H-SiC"], "model": "The clean cell has 282 atoms and is 11.1 × 11.1 Å in the plane. It repeats 15 Å of 4H-SiC and 11 Å of amorphous SiO₂, with no vacuum. In the plane the 4H-SiC has r²SCAN's lattice constant (a = 3.078 Å). The film is one small, fully bonded network of about 2.2 g/cm³, which stands in for the glass. Interface 1 has 11 Si–O bonds to the film, with one C adatom on three Si. Interface 2 has eight C–Si and three C–O bonds to the film. The cell is one of 48 networks that were annealed by switching bonds under a model of springs, with eight H atoms on chosen sorts of site. The learned potential PET-MAD relaxed the lowest, and r²SCAN chose among eight for a low energy, a clean gap, a small field in the channel and a usual density. The cell was aged until 47 anneals and pushes with PET-MAD proposed nothing that r²SCAN put 0.01 eV lower. r²SCAN then relaxed its atoms and its period. A real interface has many local structures, and this is only one.", "method": "Plane-wave PAW DFT in our DFT code, with waves that fade out about a cutoff of 510 eV and end at 561, the one k-point (¼, ¼, ¼) and 0.01 eV of Gaussian smearing. The meta-GGA r²SCAN and the screened hybrid HSE06 each relaxed all the atoms, at a fixed lattice. The learned potential PET-MAD, which knows no charge, relaxed 12 starts of the bare defect and 50 with the passivant, and proposed their forms. Rough neutral single points, and then the relaxed states' orbitals, suggested which charges could be stable with the Fermi level between about -1.6 and 4.7 eV on HSE06's scale below. No charge past ±4 was tried, nor past ±2 in a cell that differs from the clean one only by an O atom or an added H. r²SCAN relaxed the likeliest forms, and any that were built by rule, with the charge +1, 0 or −1 when bare and +2, +1 or 0 with the passivant. In each charge that the passivated one held, it also relaxed any new form among the lowest two that another learned potential found from those forms and 32 or more distortions. For the passivated defect that search had two rounds, whose starts and forms are counted together, repeats included. The second had more and other distortions, and handed up to twice as many forms to r²SCAN. HSE06 relaxed the lowest of them, and further starts. Each charge's lowest state was then solved again with a free spin and a search for lower electronic states. A charge counts only if it stays at the defect, and its periodic images are removed by this study's own solution of Komsa and Pasquarello's model for layered dielectrics. The single points are only of the charges that HSE06 holds. So small a cell can't show a shallow level. A layer's band edges are calculated apart, in the same functional on a k-mesh, and lined up by the potential at its inner atoms. They are the bulk material's, and lack a thin layer's confinement, though a monolayer's are those of the lone sheet. A crystal's have r²SCAN's shift from spin–orbit coupling, which nothing else has, and a glass's lie in the tails of its bands. No energy has vibrations or temperature.", "known_errors": "Against 10 measured activation energies of H₂'s reaction with dangling bonds and of the H's loss, with zero-point terms, HSE06 was 0.35 eV off on average (16% of their size). That missed our marks, but beat predicting no change between like cases. The others' mean misses were: HISS 0.36 eV (17%), r²SCAN 0.39 eV (18%). At the Si and Ge of a channel, its barriers counted from H₂ in the gas were on average 0.33 eV too low (21%), and its energies to free an H atom 0.48 eV too high (18%). Some of the measured barriers count from H₂ dissolved in the oxide, which could move that first error by 0.1 eV (6%) either way. Those are all in Si, SiGe, SiC or SiO₂, and no other material's, passivant's or step's energy was checked. r²SCAN's anharmonic X–H stretches were on average 2.6% from 12 measured ones, some of them on free surfaces. That failed our check, as it did no better between like cases than predicting no change. Against 10 measured levels of dangling bonds at Si and SiC under SiO₂, HSE06 was 0.58 eV off on average (28% of the gap). That failed our check, as it did no better between like cases than predicting no change. On Si its +1/0 levels were on average 0.31 eV too low (28%), and its 0/−1 levels 0.13 eV too high (12%). On SiC those of a C adatom over a second-layer C, which may not be the measured centre, were 2.01 eV too high (62%). On the hollow site, which was tried afterwards, its +1/0 level was 0.43 eV too low (13%), and its 0/−1 level 0.92 eV too high (28%). Against 46 measured levels of main-group defects in bulk crystals, placed in the middle of such stacks' channels, HSE06 gave a value for 43, and was 0.13 eV off on average (7% of the gap). That missed our marks, but beat predicting no change between like cases. Against 24 measured levels of transition metals placed likewise, HSE06 was 0.18 eV off on average (13% of the gap). That passed our check. Against 9 measured levels in insulators, which are less surely assigned, HSE06 gave a value for 7, and was 0.54 eV off on average (8% of the insulator's calculated gap), mostly too low. That missed our marks, but beat predicting no change between like cases. Against 36 measured valence offsets at insulators, HSE06 was 0.73 eV off on average (36% of their size), mostly too low. That missed our marks, but beat predicting no change between like cases. HSE06's isotropic hyperfine couplings were a median of 22% from 9 measured ones. That missed our marks, but beat predicting no change between like cases. This stack's HSE06 barrier for holes from 4H-SiC into amorphous SiO₂, at its (0001) face, is 0.64 eV (23%) under the median of 4 laboratories' measurements, which span 1.1 eV. This stack's HSE06 barrier for electrons from the valence edge of 4H-SiC into amorphous SiO₂, at its (0001) face, is 0.72 eV (12%) under one laboratory's measurement. A 4×4 k-mesh moved r²SCAN's formation energies of seven defects by up to 0.03 eV (about 1%) in a stack on Si that is 12 Å wide, and a Si vacancy's by 0.18 eV (about 5%) in one of 11 Å. The search for forms had one round unless the method says two, and it can miss a lower one, above all in a glass. After one round, a harder search put some charge over 0.1 eV lower in r²SCAN in 18 of 70 random defects, by 0.55 eV on average (19% of those formation energies) and up to 1.3. After two, a third round did so in 8 of 50 others, by 0.47 eV on average (23% of those formation energies) and up to 1.0. A state with fewer than two unpaired electrons had our DFT code's light search for lower electronic states, and its standard one lowered none of 180 such states. In 139 defects, VASP's r²SCAN levels on the same structures differed by 0.02 eV on average (0.8% of the first layer's HSE06 gap). In 73 cases drawn at random, a wider search from another seed found a passivated form over 0.1 eV lower in r²SCAN for 21, by up to 3.44 eV (74% of its binding energy). In 69 cases, VASP's r²SCAN binding energy on the same structures differed by 0.03 eV on average (0.5%).", "notes": ["The stack was built round an H atom at this site, so a larger passivant may have less room than one that was there as the insulator grew.", "In each charge the search preferred forms in which the passivant stays as a cap on that atom. One with other bonds can be lower.", "Bare: The defect may have further levels in its own layer's wider gap, since a charge whose orbital lies in the bands of 4H-SiC can't be kept on it here.", "With the passivant: None of the other charges that were tried gave HSE06 a deep level in that range. This cell can't show a shallow level.", "With the passivant: The defect may have further levels in its own layer's wider gap, since a charge whose orbital lies in the bands of 4H-SiC can't be kept on it here."], "conventions": "Edges, levels and orbitals count from each functional's own valence edge of 4H-SiC, where that layer comes nearest to the bare defect. A built-in field makes that edge vary with depth, which moves any energy that changes the charge. A binding energy is what it takes to remove the passivant, and a reaction energy is negative where passivation gives energy off. A solid element has its r²SCAN structure, a dense k-mesh, and no spin unless it's Cr, Mn, Fe, Co or Ni. An energy at an edge or at mid-gap has the Fermi level there in 4H-SiC, and each defect in its lowest held charge. Atoms keep their numbers in the clean stack, added ones follow those, and z runs across the layers. Each near atom is at its periodic image nearest the defect, so a bond may cross the cell's edge. An IAO charge is an atom's charge in our DFT code's intrinsic atomic orbitals.", "band_edges_eV": {"HSE06": {"4H-SiC": {"valence": 0.0, "conduction": 3.13}, "amorphous SiO₂": {"valence": -2.35, "conduction": 5.12}}, "HISS": {"4H-SiC": {"valence": 0.0, "conduction": 3.67}, "amorphous SiO₂": {"valence": -2.7, "conduction": 5.84}}, "TASK": {"4H-SiC": {"valence": 0.0, "conduction": 2.96}, "amorphous SiO₂": {"valence": -2.17, "conduction": 6.33}}, "r²SCAN": {"4H-SiC": {"valence": 0.0, "conduction": 2.6}, "amorphous SiO₂": {"valence": -1.92, "conduction": 4.44}}, "G₀W₀ from HSE06, in the bulk crystal, on HSE06's scale, with no like correction to the defect's levels": {"known_error": "G₀W₀'s edges aren't shown to be better than the hybrids'. It has no vertex terms or vibrations, its gap of Si is 1.41 eV, or 26% over the 1.12 measured at room temperature, and a start from r²SCAN made seven crystals' gaps 6 to 15% narrower.", "4H-SiC": {"valence": -0.68, "conduction": 3.01}}}, "binding_energy_eV": {"against a free SH radical": {"with both in charge 0": {"HSE06": 3.66, "HISS": 3.71, "r²SCAN": 3.78}, "at the valence edge": {"HSE06": 1.6, "HISS": 1.3, "r²SCAN": 2.29}, "at mid-gap": {"HSE06": 3.16, "HISS": 3.14, "r²SCAN": 3.59}, "at the conduction edge": {"HSE06": 3.63, "HISS": 3.66, "r²SCAN": 3.78}}}, "reaction_energy_at_mid-gap_eV": {"exchanging atoms with orthorhombic S₈ and H₂ molecules": {"HSE06": -1.82, "HISS": -1.9, "r²SCAN": -2.15}, "from H₂S, giving off 1/2 H₂": {"HSE06": -1.39, "HISS": -1.4, "r²SCAN": -1.87}}, "effect on the gap of 4H-SiC": {"bare, it has a deep level in the gap; with the passivant, it is neutral across the gap": ["HSE06", "HISS", "r²SCAN"]}, "lowest_held_charges_as_the_Fermi_level_rises_through_that_gap": {"bare": {"HSE06": ["+1", "0", "−1"], "HISS": ["+1", "0", "−1"], "TASK": ["+1", "0"], "r²SCAN": ["+1", "0"]}, "passivated": {"HSE06": ["0"], "HISS": ["0"], "r²SCAN": ["0"]}}, "charge_transition_levels_eV": {"bare": {"+1/0": {"HSE06": 2.06, "HISS": 2.41, "TASK": 1.52, "r²SCAN": 1.5}, "0/−1": {"HSE06": 3.11, "HISS": 3.63, "TASK": 3.08, "r²SCAN": 2.72}}, "passivated": "No deep level was found."}, "agreement_of_the_functionals": {"spread_of_the_binding_energy_at_mid-gap": "0.45 eV, or 14% of HSE06's binding energy", "all_give_the_reaction_with_the_elements_one_sign": true, "all_give_one_effect_on_the_gap": true}, "bare_at_mid-gap_in_HSE06": [{"charge": "+1", "net_spin_moment_mu_B": 0, "atoms": [{"atom": "Si188", "bonds_angstrom": {"O274": 1.558, "O224": 1.594, "O276": 1.622, "O244": 1.756}, "bond_angles_degrees": [87.5, 101.1, 113.5, 114.1, 117.6, 117.8], "iao_charge": 1.84, "iao_charge_in_the_clean_stack": 1.55}], "new_bonds_angstrom": {"Si188–O244": 1.76}, "largest_move_of_a_host_atom_angstrom": {"within 5 Å": 0.95, "beyond": 0.1}, "included_correction_for_periodic_images_eV": 0.2}], "passivated_in_HSE06": [{"charge": "0", "net_spin_moment_mu_B": 0, "atoms": [{"atom": "S283", "bonds_angstrom": {"H284": 1.339, "Si188": 2.106}, "bond_angles_degrees": [90.0], "iao_charge": -0.31}, {"atom": "H284", "bonds_angstrom": {"S283": 1.339}, "iao_charge": 0.14}, {"atom": "Si188", "bonds_angstrom": {"O274": 1.602, "O276": 1.613, "O224": 1.662, "S283": 2.106}, "bond_angles_degrees": [104.7, 105.9, 107.0, 107.6, 110.7, 120.3], "iao_charge": 1.58, "iao_charge_in_the_clean_stack": 1.55}], "new_bonds_angstrom": {"Si188–S283": 2.11, "S283–H284": 1.34}, "largest_move_of_a_host_atom_angstrom": {"within 5 Å": 0.12, "beyond": 0.09}, "localised_orbitals": [{"eV": -0.7, "spin": "both", "filling": 1.0, "share_on_the_near_atoms": 0.94, "largest_shares": {"S283": 0.71}}], "included_correction_for_periodic_images_eV": 0.0, "near_atoms_angstrom": {"S283": [-0.77, 0.13, 0.28], "H284": [0.23, 0.99, 0.51], "Si188": [0.55, -1.12, -0.79], "O276": [1.95, -0.99, 0.0], "O224": [0.86, -0.84, -2.39], "O245": [1.47, 1.96, -1.14], "O274": [0.08, -2.65, -0.69], "O235": [-0.78, 2.1, -2.4], "Si218": [0.26, 2.96, -1.54], "O259": [-2.98, -1.59, 0.75], "O254": [-0.43, 3.44, -0.18], "O248": [-1.49, -1.61, -2.73], "Si203": [3.41, -1.1, -0.69], "Si205": [-0.17, -1.23, -3.58], "Si207": [3.08, 1.84, -1.23], "O247": [3.62, 0.32, -1.45], "Si199": [-0.82, -3.94, -0.99], "Si212": [-3.71, -0.96, 2.05], "O268": [3.72, 2.42, 0.12], "O244": [3.44, -2.38, -1.67], "O231": [-4.29, 0.5, 1.64]}}], "hydrogen's_vibrations_in_r²SCAN": {"charge": "0", "stretches_with_only_that_bond's_atoms_moving_per_cm": [{"bond": "S283–H284", "length_angstrom": 1.341, "with_H": {"harmonic": 2704, "anharmonic_fundamental": 2613}, "with_D": {"harmonic": 1942, "anharmonic_fundamental": 1894}}]}, "higher_forms_with_the_passivant": {"charge 0": {"r²SCAN": [{"eV_higher": 0.08, "net_spin_moment_mu_B": 0, "new_bonds_angstrom": {"Si188–S283": 2.1, "S283–H284": 1.34}}]}}, "charges_tried_and_not_held_with_the_passivant": {"HSE06": {"+1": "a hole lay in the stack's own filled states, wholly or in part"}, "r²SCAN": {"+2": "a hole lay in the stack's own filled states, wholly or in part", "+1": "a hole lay in the stack's own filled states, wholly or in part"}}, "run_times": ["r²SCAN relaxation in our DFT code, 16 runs (281 to 283 atoms): 48 to 449 s each on 16 vCPUs (AMD EPYC, Intel Xeon).", "search of the defect's forms with the learned potential PET-MAD, 3 runs (281 to 283 atoms): 227 to 527 s each on 16 vCPUs (AMD EPYC).", "r²SCAN single point with a search for lower states in our DFT code, 5 runs (281 to 283 atoms): 100 to 189 s each on 16 vCPUs (AMD EPYC, Intel Xeon).", "r²SCAN rough single points on the proposed forms in our DFT code, 3 runs (281 to 283 atoms): 40 to 81 s each on 16 vCPUs (AMD EPYC).", "HSE06 relaxation in our DFT code, 3 runs (282 to 283 atoms): 221 to 2,209 s each on 16 vCPUs (AMD EPYC, Intel Xeon 6975P-C).", "HSE06 single point with a search for lower states in our DFT code, 4 runs (281 to 282 atoms): 29 to 39 s each on one H200.", "HSE06 relaxation in our DFT code, 3 runs (281 atoms): 17 to 24 s each on one H200.", "HISS single point with a search for lower states in our DFT code, 4 runs (281 to 282 atoms): 45 to 70 s each on one H200.", "TASK single point with a search for lower states in our DFT code, 4 runs (281 to 282 atoms): 84 to 143 s each on 16 vCPUs (AMD EPYC).", "relaxations with a learned potential, and not DFT, 2 runs (283 atoms): 7 to 15 s each on one shared H100.", "HSE06 single point with a search for lower states in our DFT code (283 atoms): 589 s on 32 vCPUs (AMD EPYC).", "HISS single point with a search for lower states in our DFT code (283 atoms): 46 s on one H100.", "r²SCAN displacements of hydrogen in our DFT code (283 atoms): 219 s on 16 vCPUs (Intel Xeon)."]}